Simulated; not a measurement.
{"material": "amorphous Ge₄₈As₂₀Se₃₂", "family": "selector and phase-change alloys", "design": {"base": "Ge", "second": "Se", "second_percent": 32, "third": "As", "third_percent": 20, "fourth": null, "fourth_percent": 0}, "nominal_atomic_percent": {"As": 20.0, "Ge": 48.0, "Se": 32.0}, "method": "One cell of this glass, which learned potentials quenched from the melt and DFT then relaxed. One cell's values scatter about the glass's. The melts were cooled under a load, which was chosen to bring six trial glasses near their measured densities. So fast a quench leaves more disorder than a real glass has, and the composition may really crystallise or unmix. VASP then calculated the cells in r²SCAN+rVV10 at one k-point, without spin. A cell counts as relaxed if no force is over 0.15 eV/Å. A learned potential proposes how the ions follow a strain or a field, and directions in which it slides are pinned. That can leave one cell's modulus a fifth too high. The moduli are Voigt's averages, an upper bound. Neighbours are counted within 0.4 Å of the sum of their covalent radii but not across four-membered rings, and their means are over the atoms. The mean bond length averages each kind of bond's median. The formation energy is from the elements' crystals and molecules, whose runs had their own cutoff and k-meshes, with no correction. The electrons' responses are plain r²SCAN's. The spectrum is of independent electrons on a finer mesh, with the empty bands raised by HSE06's shift. Tauc's line is fitted where α is 100,000 to 400,000 per cm. The index is at 1550 nm, from that spectrum alone. The index leaves out the defects' absorption, below the Tauc gap or under 0.25 eV in r²SCAN. A nearly gapless cell's index can be a fifth from the others'.", "check_against_measurements": {"summary": "Against measurements on chalcogenide films and glasses, this method's mean error, and its root-mean-square error in a change, were: density 3% low and 4% (32 cases, and 1 with no value); Young's modulus 14% low and 20% (32 cases); index 7% high and 11% (18 cases); dielectric constant κ 4% high and 24% (8 cases, and 2 with no value); Tauc gap 22% low and 29% (27 cases). Over amorphous materials of all sorts, they were 1% high and 2% for 50 bond lengths, and 1% high and 13% for 53 coordination numbers. Between like materials the Tauc gap did no better than predicting no change. There were too few cases to judge dielectric constant κ. No formation energy or thermal conductivity was compared.", "properties": {"density": {"bar": "met", "least_change_taken_as_resolved": "10%"}, "Young's modulus": {"bar": "missed, with an error in a change of 20%, against a bar of 13% and 44% for predicting no change", "least_change_taken_as_resolved": "22%"}, "refractive index": {"bar": "missed, with an error in a change of 11%, against a bar of 3.5% and 22% for predicting no change", "least_change_taken_as_resolved": "13%"}, "mean bond length": {"bar": "missed, with an error in a change of 2.7% among films, against a bar of 2% and 22% for predicting no change", "least_change_taken_as_resolved": "4%"}, "mean coordination number": {"bar": "missed, with an error in a change of 13% (15% among films), against a bar of 10% and 69% for predicting no change", "least_change_taken_as_resolved": "17%"}}, "failed": {"Tauc gap, between like materials": "an error in a change of 29%, against a bar of 9% and 24% for predicting no change"}}, "atoms_in_the_cell": {"As": 20, "Ge": 48, "Se": 32}, "density_g_per_cm3": 4.899, "youngs_modulus_gpa": 41.038, "mean_coordination": 3.18, "mean_bond_length_angstrom": 2.465, "formation_energy_ev_per_atom": -0.027, "bulk_modulus_gpa": 30.439, "shear_modulus_gpa": 16.09, "failures": [], "structure_from_the_learned_potential": {"cubic_cell_side_angstrom": 13.659, "positions_angstrom": {"As": [[8.052, 10.262, 10.913], [4.119, 5.969, 11.572], [7.366, 11.045, 13.201], [6.877, 2.389, 6.852], [0.404, 3.436, 6.568], [6.053, 8.999, 10.178], [5.335, 3.972, 12.412], [10.019, 9.032, 6.194], [9.122, 12.752, 0.154], [12.683, 4.022, 2.975], [9.934, 4.995, 5.489], [9.268, 2.129, 3.439], [8.278, 0.41, 9.558], [13.219, 7.422, 5.199], [0.145, 4.936, 0.587], [0.481, 10.884, 2.648], [11.979, 12.075, 2.592], [11.902, 7.791, 3.147], [1.8, 12.774, 3.496], [7.774, 6.081, 5.072]], "Ge": [[13.42, 5.721, 11.946], [8.645, 13.444, 2.811], [5.811, 0.651, 5.41], [3.045, 7.182, 13.496], [7.892, 7.974, 6.681], [0.682, 13.05, 5.719], [2.528, 5.752, 3.635], [11.202, 6.886, 6.468], [12.73, 1.382, 5.871], [9.424, 11.666, 4.466], [2.486, 5.28, 1.235], [3.483, 0.248, 13.124], [0.387, 5.119, 4.713], [5.409, 11.492, 2.488], [1.003, 10.893, 0.218], [10.214, 3.55, 10.447], [7.817, 7.534, 9.176], [8.148, 11.654, 8.782], [10.925, 3.227, 13.497], [11.262, 11.474, 0.32], [3.653, 11.329, 4.335], [4.37, 4.199, 4.273], [5.219, 5.65, 8.084], [3.997, 3.45, 0.756], [5.641, 11.266, 7.958], [3.513, 7.494, 9.08], [4.519, 2.403, 10.655], [0.201, 5.169, 8.395], [4.325, 12.591, 6.344], [10.157, 10.089, 8.431], [6.003, 0.377, 10.55], [7.16, 6.454, 2.455], [9.517, 0.608, 11.74], [10.85, 5.591, 3.301], [8.611, 9.044, 0.306], [2.297, 13.286, 7.618], [8.96, 1.603, 5.817], [0.292, 7.172, 1.829], [5.824, 7.632, 12.184], [1.268, 12.306, 9.857], [9.899, 8.447, 10.379], [0.897, 8.446, 13.415], [6.077, 4.583, 6.014], [12.317, 11.287, 8.142], [2.462, 9.29, 5.378], [2.513, 2.123, 7.074], [7.337, 10.493, 3.785], [11.705, 1.896, 3.675]], "Se": [[10.928, 9.173, 13.464], [11.704, 6.161, 8.685], [8.066, 12.97, 6.081], [4.715, 12.119, 10.11], [2.448, 1.383, 11.294], [11.724, 1.71, 11.524], [8.605, 2.761, 12.416], [12.543, 0.634, 1.815], [0.569, 10.118, 8.805], [4.886, 8.564, 0.518], [6.305, 9.428, 5.67], [5.761, 3.694, 2.386], [3.198, 11.565, 13.27], [3.484, 2.0, 4.845], [3.893, 7.572, 4.257], [3.672, 9.564, 7.655], [6.184, 0.21, 2.956], [10.992, 5.366, 12.081], [12.598, 11.44, 5.759], [5.882, 0.51, 12.983], [0.613, 4.082, 10.431], [1.821, 6.574, 7.43], [10.825, 1.465, 7.324], [9.198, 5.19, 1.706], [0.05, 7.957, 11.22], [7.977, 6.948, 12.946], [12.74, 13.37, 9.14], [3.723, 3.648, 8.661], [2.847, 1.44, 1.388], [8.57, 8.656, 2.683], [13.078, 12.087, 12.535], [7.188, 5.224, 9.442]]}}, "structure_relaxed_by_dft": {"cubic_cell_side_angstrom": 13.655, "positions_angstrom": {"As": [[8.073, 10.293, 10.91], [4.006, 6.031, 11.552], [7.333, 11.027, 13.199], [6.823, 2.382, 6.874], [0.36, 3.372, 6.649], [6.048, 9.054, 10.123], [5.295, 4.05, 12.338], [10.042, 9.11, 6.234], [9.143, 12.669, 0.163], [12.74, 3.899, 2.999], [10.042, 4.997, 5.596], [9.191, 2.144, 3.51], [8.42, 0.543, 9.645], [13.293, 7.373, 5.244], [0.065, 5.014, 0.557], [0.563, 10.837, 2.644], [11.95, 11.836, 2.602], [11.891, 7.763, 3.236], [1.729, 12.854, 3.454], [7.918, 6.072, 5.124]], "Ge": [[13.387, 5.773, 11.927], [8.64, 13.439, 2.86], [5.724, 0.681, 5.387], [3.037, 7.158, 13.578], [7.909, 8.008, 6.676], [0.661, 13.03, 5.722], [2.528, 5.645, 3.65], [11.244, 6.966, 6.524], [12.687, 1.33, 5.88], [9.38, 11.62, 4.498], [2.417, 5.226, 1.249], [3.546, 0.187, 12.984], [0.396, 5.019, 4.776], [5.363, 11.523, 2.418], [1.069, 10.865, 0.201], [10.159, 3.505, 10.609], [7.828, 7.544, 9.17], [8.185, 11.743, 8.815], [10.981, 3.311, 13.654], [11.296, 11.35, 0.271], [3.563, 11.352, 4.287], [4.469, 4.235, 4.242], [5.221, 5.691, 8.05], [3.958, 3.444, 0.658], [5.699, 11.073, 7.912], [3.602, 7.62, 9.051], [4.519, 2.469, 10.559], [0.177, 5.167, 8.469], [4.388, 12.503, 6.321], [10.192, 10.163, 8.474], [6.088, 0.503, 10.482], [7.252, 6.511, 2.543], [9.472, 0.646, 11.876], [10.926, 5.523, 3.356], [8.575, 8.988, 0.265], [2.358, 13.239, 7.603], [8.942, 1.604, 5.878], [0.287, 7.207, 1.872], [5.769, 7.671, 12.15], [1.339, 12.318, 9.836], [9.948, 8.436, 10.347], [0.895, 8.425, 13.406], [6.152, 4.589, 6.014], [12.35, 11.337, 8.184], [2.243, 9.338, 5.232], [2.508, 2.103, 7.066], [7.257, 10.488, 3.759], [11.626, 1.847, 3.722]], "Se": [[10.891, 9.062, 13.357], [11.683, 6.266, 8.758], [8.027, 12.971, 6.099], [4.818, 12.247, 9.982], [2.491, 1.321, 11.157], [11.679, 1.671, 11.694], [8.618, 2.798, 12.651], [12.363, 0.47, 1.873], [0.648, 10.173, 8.708], [4.914, 8.525, 0.581], [6.238, 9.253, 5.541], [5.76, 3.719, 2.286], [3.242, 11.493, 13.104], [3.468, 2.05, 4.816], [3.607, 7.734, 3.929], [3.624, 9.493, 7.505], [6.172, 0.208, 2.933], [10.953, 5.408, 12.155], [12.54, 11.439, 5.77], [5.926, 0.55, 12.913], [0.531, 4.014, 10.5], [1.82, 6.616, 7.562], [10.819, 1.471, 7.363], [9.217, 5.165, 1.787], [0.14, 7.982, 11.141], [7.906, 6.889, 12.907], [12.771, 13.418, 9.203], [3.609, 3.726, 8.654], [2.893, 1.373, 1.262], [8.661, 8.73, 2.655], [13.1, 11.978, 12.481], [7.203, 5.22, 9.398]]}}, "run_times": ["melt and quench on a learned NEP in LAMMPS, and an anneal on PET-MAD-S 1.6, 6 runs (100 atoms): 1,179 to 1,798 s each on 4 vCPUs (AMD EPYC).", "r²SCAN+rVV10 relaxation in VASP, 6 runs (100 atoms): 388 to 1,644 s each on 16 vCPUs (AMD EPYC, Intel Xeon).", "r²SCAN response to a field in VASP, 3 runs (100 atoms): 1,232 to 3,698 s each on 16 vCPUs (AMD EPYC, Intel Xeon).", "r²SCAN+rVV10 force constants in VASP, 3 runs (100 atoms): 473 to 1,291 s each on 16 vCPUs (AMD EPYC).", "r²SCAN+rVV10 elastic constants in VASP, 6 runs (100 atoms): 587 to 1,354 s each on 16 vCPUs (AMD EPYC, Intel Xeon).", "HSE06 levels in VASP, 4 runs (100 atoms): 128 to 253 s each on 16 vCPUs (AMD EPYC, Intel Xeon).", "r²SCAN optical spectrum in VASP, 4 runs (100 atoms): 307 to 582 s each on 16 vCPUs (AMD EPYC, Intel Xeon).", "r²SCAN response to a field in VASP, with no result: 112 s on 16 vCPUs (AMD EPYC)."]}